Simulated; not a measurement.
{"formula": "Ti2VSe4", "space_group": "Cm", "property": "effective masses", "method": {"name": "r²SCAN without spin–orbit coupling or phonons, as the bare bands' conductivity masses, averaged over each edge's carriers at 300 K", "program": "The DFT code and BoltzTraP2 26.3.1", "known_error": "Our tests don't cover masses that fail their checks, or that are from a gap under 0.1 eV."}, "notes": ["The remaining notes are on the crystal's structure and ground state.", "r²SCAN can choose the wrong magnetic order, or give one to a crystal that really has none."], "caution": "Some of these results are doubtful; see the notes after them.", "structure": {"cell": {"a": 13.542, "b": 3.634, "c": 6.432, "beta": 117.19}, "sites": [["Ti", "2a", 0, 0, 0], ["Ti", "2a", 0.2479, 0, 0.287], ["V", "2a", 0.5045, 0, 0.573], ["Se", "2a", 0.135, 0, 0.8359], ["Se", "2a", 0.3688, 0, 0.7449], ["Se", "2a", 0.6159, 0, 0.32], ["Se", "2a", 0.885, 0, 0.2592]], "relaxed_in": "r²SCAN", "starting_structure": "a calculated one from the Materials Project"}, "values": {"electron_mass_mₑ": null, "hole_mass_mₑ": null}, "ground_state": {"method": "r²SCAN", "program": "dft", "energy_above_hull_meV_per_atom": 28, "magnetic_order": "antiferromagnetic"}, "notes_on_the_results": {"notes": ["Carrier masses, by BoltzTraP2 on the DFT code's bands in r²SCAN without spin–orbit coupling, whose gap is 0.05 eV. They are averaged over the carriers in all of a band edge's valleys at 300 K, with one relaxation time, and over magnetic domains. The figures in these notes are only a guide, and aren't given as values.", "Electrons: 2.05 mₑ at 19° from the normal to the bc plane, 2.50 along b and 4.62 at 19° from c, with a harmonic mean of 2.72. Their density-of-states mass, with all bands and valleys, is 2.59 mₑ. At the edge's own wavevector, the next band of its spin lies 0.32 eV higher. Among the states within 0.1 eV of the edge, that vertical distance falls to about 0.13 eV.", "Holes: 0.89 mₑ along b, 1.60 at 8° from a and 10.1 at 8° from the normal to the ab plane, with a harmonic mean of 1.62. Their density-of-states mass, with all bands and valleys, is 2.30 mₑ. At the edge's own wavevector, the next band of its spin lies 0.66 eV lower. Among the states within 0.1 eV of the edge, that vertical distance falls to about 0.31 eV.", "The magnetic cell is twice as large as the crystal's primitive cell. That folds the bands, so the next band can be the same one, brought from another wavevector.", "With a gap under 0.1 eV the masses are unsure, since a slight error in the levels could close it, or change a light mass greatly.", "The remaining notes are on the crystal's structure and ground state.", "The crystal lies 28 meV per atom above another structure of this formula, one from the Materials Project in space group C2/m.", "In its magnetic order, a distortion strains the crystal by up to 0.4% and shifts atoms by up to 0.02 Å, which is averaged out in the structure that is given.", "Calculated moments can open a gap as narrow as this crystal's in one that is really a metal, as r²SCAN's do in TaSe₂, though a real gap may also be wider."]}, "run_times": {"this_property": ["r²SCAN single point with band energies, 5 runs (14 atoms, 336 k-points, spin-polarised): from 69 s (bands at 110 k-points) to 7.7 min (bands at 266 k-points) on 16 vCPUs, summing to 17 min.", "BoltzTraP2, band interpolation and Boltzmann transport (14 atoms, 12 bands, 635 irreducible k-points): 13 s on 4 vCPUs (AMD EPYC).", "Together these used 4.5 vCPU-hours."]}}